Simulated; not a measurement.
{"formula": "ScTiN", "space_group": "Pnma", "property": "orbital make-up of the electronic states", "method": {"name": "r²SCAN, with Löwdin's projections of the states", "program": "our DFT code", "known_error": "In our tests on 61 crystals, our DFT code and VASP agreed within 0.05 eV on a centre and 1 point on a share nine times in ten, but another choice of orbitals often changes a share by 10 to 60% of itself, and typically moves a centre by 0.1 eV, or by 0.3 for an early metal's d and 0.7 for a metal's p."}, "notes": ["Our DFT code projects the states on free atoms' orbitals, made orthogonal by Löwdin's method, and our own script averages over energy, so counts and shares are approximate.", "A shell's centre is the mean energy of the middle 80% of its filled states, over all its element's atoms, and its marks are the means around their 10% and 90% points. Its count includes its share of the bonds, so a formally empty shell has one too.", "What a shell has below the lowest energy that is counted, as in the 2s bands of N, O and F, is left out, so its count can be short.", "Energies are from the Fermi level, and states are counted down to −12 eV. A shell may have gaps between its marks, so its centre is a mean and needn't be a level. Weight in a distant band can pull a mark far out, and the centre too.", "Densities of states are of both spins, and are converged to about 5%, except beside narrow peaks and in dips. Those at the Fermi level are averaged over about 0.1 eV, so beside a steep edge they take in its tail.", "The rest of the states lies in shells that aren't named, such as most elements' outer s, or in no orbital, as between the atoms. Most metals' empty p shells aren't projected on, so their neighbours' counts and shares take in part of that weight.", "The d shell of Sc is wide enough to take in part of the neighbours' states, so its weight in the filled states and at the Fermi level can be too high."], "caution": "The crystal's structure or ground state is in some doubt; see the notes after the results.", "values": {"filled_shells": {"Sc 3d": {"electrons_per_atom": 1.7, "centre_eV": -1.98, "lower_mark_eV": -5.3, "upper_mark_eV": -0.3}, "Ti 3d": {"electrons_per_atom": 2.7, "centre_eV": -2.03, "lower_mark_eV": -5.3, "upper_mark_eV": -0.3}, "N 2p": {"electrons_per_atom": 4.2, "centre_eV": -4.85, "lower_mark_eV": -5.8, "upper_mark_eV": -3.9}}, "states_at_the_fermi_level_per_eV_per_atom": 0.51, "mean_states_per_eV_per_atom_in_ranges_from_the_fermi_level": {"−1.5 to 0 eV": 0.72, "−0.3 to 0 eV": 0.58, "0 to 0.3 eV": 0.5, "0 to 1.5 eV": 0.61}, "shares_at_the_fermi_level_percent": {"Ti 3d": 59, "Sc 3d": 31, "N 2p": 4, "the rest": 6}, "states_at_the_fermi_level_per_eV_per_atom_of_its_element": {"Sc 3d": 0.47, "Ti 3d": 0.89, "N 2p": 0.061}}, "structure": {"cell": {"a": 5.348, "b": 3.146, "c": 10.165}, "sites": [["Sc", "4c", 0.0832, 0.25, 0.1233], ["Ti", "4c", 0.4189, 0.25, 0.8938], ["N", "4c", 0.2434, 0.25, 0.4974]], "relaxed_in": "r²SCAN", "starting_structure": "a calculated one from the Alexandria database"}, "ground_state": {"method": "r²SCAN", "program": "our DFT code", "energy_above_hull_meV_per_atom": 106, "magnetic_order": "antiferromagnetic"}, "notes_on_the_results": {"notes": ["Within 1.5 eV of the Fermi level the density of states, per eV and atom and averaged over about 0.1 eV, is highest (0.96) at −0.80 eV. It stays above half of that from −1.38 to +0.03 eV. Within 1.5 eV of the Fermi level it is lowest (0.38) at the lower end of that range.", "The remaining notes are on the crystal's structure and ground state.", "Only some starts reach its moments, and DFT often gives such a metal moments that the real one lacks, so this one's may not be real."]}, "run_times": {"this_property": ["Our DFT code, r²SCAN single point with density of states (12 atoms, 308 k-points, 1,764-point k-mesh for the density of states, spin-polarised): 1.9 min on 16 vCPUs (AMD EPYC)."]}}